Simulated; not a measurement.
{"formula": "LaHBrF", "space_group": "R-3m", "property": "one free layer's structure and bands, and the energy to peel it off the crystal", "method": {"name": "r²SCAN+rVV10, with HSE06 for the gap that is marked so", "program": "dft", "known_error": "In our tests its exfoliation energies lay within the wide scatter of measurements for three crystals and 35% under the one measurement for a fourth, the gaps of 11 monolayers were on average a fifth narrower than tunnelling spectra give on a substrate (which itself narrows them), and the ionisation energies of three dichalcogenides were within 0.15 eV of the usual values on a substrate, so that with the narrow gaps their affinities came out 0.4 to 0.6 eV too large, while wide-gap BN's ionisation energy was 1.5 eV too small. Those tests were all without HSE06."}, "notes": ["The layer's values leave out spin–orbit coupling.", "The shortest contact between the crystal's layers is Br–Br.", "The layer was relaxed with about 14 Å of vacuum between its images, keeping its symmetry, and wasn't tested for distortions or unstable vibrations. Its cell is converged to about 0.3% by its stress, with any steps made between relaxations in fixed cells.", "The space group and the ground state are the bulk crystal's, as are the sizes of the errors in the later notes, though their warnings about the method hold for the layer too.", "The remaining notes are on the crystal's structure and ground state.", "The gap of a halide in r²SCAN+rVV10 is typically 25 to 35% too narrow, by our tests."], "caution": "Some of these results are doubtful; see the notes after them.", "values": {"exfoliation_energy_meV_per_Å2": 13.2, "exfoliation_energy_meV_per_atom": 23, "layer_band_gap_eV": 4.38, "layer_gap_is_direct": false, "layer_least_direct_gap_eV": 4.57, "layer_valence_top_at": "a point 0.3 of the way from Γ to K", "layer_conduction_bottom_at": "M", "layer_band_gap_hse06_eV": 5.51, "layer_ionisation_energy_eV": 7.89, "layer_electron_affinity_eV": 3.51, "layer_magnetic_order": "none", "layer_thickness_between_outermost_nuclei_Å": 7.64, "layer_strain_when_freed_percent": 0.0, "layer_spacing_in_the_crystal_Å": 10.74, "shortest_contact_between_layers_Å": 3.89}, "structure": {"free_layer": {"layer_group_in_its_standard_setting": "p-3m1", "cell": {"a": 4.049, "b": 4.049, "gamma": 120.0}, "columns": ["element", "x", "y", "height_Å"], "atoms": [["La", 0.6667, 0.3333, -1.807], ["La", 0.3333, 0.6667, 1.807], ["H", 0.0, 0.0, -1.748], ["H", 0.0, 0.0, 1.748], ["Br", 0.3333, 0.6667, -3.822], ["Br", 0.6667, 0.3333, 3.822], ["F", 0.3333, 0.6667, -0.669], ["F", 0.6667, 0.3333, 0.669]], "relaxed_in": "r²SCAN+rVV10"}, "bulk_crystal": {"cell": {"a": 4.049, "c": 32.221}, "sites": [["La", "6c", 0, 0, 0.1106], ["H", "6c", 0, 0, 0.4457], ["Br", "6c", 0, 0, 0.2852], ["F", "6c", 0, 0, 0.1874]], "relaxed_in": "r²SCAN+rVV10", "starting_structure": "a calculated one, made by putting other elements into a structure from the Materials Project or the Crystallography Open Database and relaxing it with the learned potential PET-OMat"}}, "ground_state": {"method": "r²SCAN+rVV10", "program": "dft", "energy_above_hull_meV_per_atom": 19, "magnetic_order": "none"}, "notes_on_the_results": {"notes": ["Where the edges lie is less sure than the gap, since other valleys may come close.", "In HSE06, by the DFT code, at the same positions and without spin–orbit coupling, the layer's gap is 5.51 eV, indirect by 0.26 eV. The crystal's gap in HSE06 is 5.20 eV."]}, "run_times": {"this_property": ["r²SCAN+rVV10 single point, 6 runs (8 atoms): from 7 s (36 k-points, cell with vacuum) to 24 s (108 k-points) on 4 vCPUs (Intel Xeon), summing to 82 s.", "r²SCAN+rVV10 relaxation in a fixed cell, 2 runs (8 atoms): 9 s (36 k-points, cell with vacuum, 3 steps) and 11 s (108 k-points, 2 steps) on 4 vCPUs (Intel Xeon).", "r²SCAN+rVV10 single point with band energies, 2 runs (8 atoms, 36 k-points, cell with vacuum): 30 s (bands at 33 k-points) and 31 s (bands at 37 k-points) on 4 vCPUs (Intel Xeon).", "HSE06 single point with band energies, 3 runs (8 atoms): from 9 s (49 k-points, bands at 1 k-point) to 20 s (25 k-points, bands at 5 k-points, cell with vacuum) on 16 vCPUs (Intel Xeon), summing to 39 s.", "Together these used 21 vCPU-minutes."]}}